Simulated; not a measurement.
{"formula": "PdF3", "space_group": "P321", "property": "magnetic moments under pressure", "method": {"name": "r²SCAN, from cells of slightly less and more volume with the shape and atoms relaxed, at 0 K", "program": "dft", "known_error": "In our tests of r²SCAN on three strongly magnetic metals, the net moment's fall with pressure was within 12% of the measured one in two of them, but three times too small in YFe₂, and in 29 crystals whose d ln m/d ln V was 1 or more, another meta-GGA found no magnetic order in half, and typically differed by a factor of two in the rest."}, "notes": ["The remaining notes are on the crystal's structure and ground state.", "A real form can lie above another if it is made at high pressure or temperature. DFT can also misrank two forms, as r²SCAN puts rutile above anatase, and hcp Co above bcc.", "Without a U, r²SCAN can turn an insulating oxide or halide with moments into a metal.", "r²SCAN can give a metal moments that are too large, or that the real one lacks, and can choose the wrong order."], "caution": "The crystal's structure or ground state is in some doubt; see the notes after the results.", "structure": {"cell": {"a": 5.213, "c": 7.256}, "sites": [["Pd", "1a", 0, 0, 0], ["Pd", "2d", "1/3", "2/3", 0.3424], ["F", "3f", 0.6252, 0, 0.5], ["F", "6g", 0.0641, 0.3406, 0.1847]], "relaxed_in": "r²SCAN", "starting_structure": "a calculated one from the Materials Project"}, "values": {"log_moment_slope_with_log_volume": -1.7, "hydrostatic_bulk_modulus_GPa": 16.0}, "ground_state": {"method": "r²SCAN", "program": "dft", "energy_above_hull_meV_per_atom": 69, "magnetic_order": "ferrimagnetic"}, "notes_on_the_results": {"notes": ["With 2% less and more volume (steps of 0.02 in ln V), and the shape and atoms relaxed, in the same magnetic order, the pressure changes by +0.31 and −0.33 GPa, which is a bulk modulus of 16.0 GPa. Each 1% of volume changes a by 0.62% and c by −0.25%.", "The integral of the spin density's size, which is 0.20 μB per atom, changes by +3.18% when squeezed and by −3.64% when stretched, so d ln m/d ln V is −1.70. The net moment doesn't change.", "The remaining notes are on the crystal's structure and ground state.", "The crystal lies 69 meV per atom above another structure of this formula, one from our own calculations in space group R-3.", "The Pd ions lie on a symmetry axis and, by a rough count from the net moment, may have their d level partly filled. Uniform strains that split it led to no clearly lower state, but no run started from a Jahn–Teller distortion that alternates from ion to ion. So r²SCAN could have missed a gap that needs such a distortion, or an order of the orbitals or charges."]}, "run_times": {"this_property": ["r²SCAN relaxation in a fixed cell, 5 runs (12 atoms, 700 k-points, spin-polarised): from 28 s (2 steps) to 51 s (5 steps) on 16 vCPUs (AMD EPYC), summing to 3.1 min."]}}